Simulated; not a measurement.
{"formula": "CsMgCoH6", "space_group": "P312", "property": "effective masses", "method": {"name": "r²SCAN without spin–orbit coupling or phonons, as the bare bands' conductivity masses, averaged over each edge's carriers at 300 K", "program": "The DFT code and BoltzTraP2 26.3.1"}, "notes": ["A carrier's mass is the harmonic mean over directions.", "The distance to the next band is the least at one k-point, among the states within 0.1 eV of the edge.", "A density-of-states mass gives the effective density of states at 300 K, and can lie under the conductivity mass where a band isn't parabolic.", "Values are capped at 50 mₑ. A heavier mass is only rough, and the interpolation's noise can make it far too light.", "Coordinates of k are in the reciprocal axes of the conventional cell.", "The remaining notes are on the crystal's structure and ground state.", "The gap in r²SCAN is typically 20 to 30% too narrow, by our tests."], "caution": "Some of these results are doubtful; see the notes after them.", "structure": {"cell": {"a": 4.643, "c": 6.378}, "sites": [["Cs", "1a", 0, 0, 0], ["Mg", "1d", "1/3", "2/3", 0.5], ["Co", "1f", "2/3", "1/3", 0.5], ["H", "6l", 0.405, 0.0722, 0.6466]], "relaxed_in": "r²SCAN", "starting_structure": "a calculated one from the Alexandria database"}, "values": {"electron_mass_mₑ": 1.2, "electron_masses_by_direction_mₑ": {"in the ab plane": 1.1, "along c": 1.3}, "electron_density_of_states_mass_mₑ": 2.7, "effective_density_of_conduction_states_at_300_K_per_cm3": 1.1e+20, "conduction_bottom_at": "L", "distance_to_the_next_conduction_band_eV": 1.1, "hole_mass_mₑ": 41, "hole_masses_by_direction_mₑ": {"in the ab plane": 33, "along c": "over 50"}, "hole_density_of_states_mass_mₑ": 28, "effective_density_of_valence_states_at_300_K_per_cm3": 3.7e+21, "valence_top_at": "near k = (0.67, −0.33, 0.19)", "distance_to_the_next_valence_band_eV": 0.01}, "ground_state": {"method": "r²SCAN", "program": "dft", "energy_above_hull_meV_per_atom": 0, "magnetic_order": "none"}, "notes_on_the_results": {"notes": ["Holes, whose edge lies at a point near k = (0.67, −0.33, 0.19): 33.4 mₑ in the ab plane and 73 along c, with a harmonic mean of 40.8. Their density-of-states mass, with all bands and valleys, is 27.8 mₑ. At the edge's own wavevector, the next band lies 0.13 eV lower. Among the states within 0.1 eV of the edge, that vertical distance falls to about 0.01 eV.", "HSE06 puts the conduction bottom at Γ, so the electrons' masses may differ from these.", "HSE06 puts the valence top near k = (0, 0, 0.33), so the holes' masses may differ from these."], "on_the_method": {"known_error": "We have no test on bands as narrow as its holes', whose masses depend strongly on the functional, and whose real carriers often hop as small polarons."}}, "run_times": {"this_property": ["r²SCAN single point with band energies, 2 runs (9 atoms, 81 k-points): 20 s (bands at 69 k-points) and 23 s (bands at 85 k-points) on 4 vCPUs (Intel Xeon).", "r²SCAN single point with band energies, 3 runs (9 atoms, 81 k-points): from 8 s to 15 s (both of those: bands at 320 k-points) on 16 vCPUs, summing to 33 s.", "BoltzTraP2, band interpolation and Boltzmann transport (9 atoms, 4 bands, 379 irreducible k-points): 11 s on 4 vCPUs (AMD EPYC).", "Together these used 12 vCPU-minutes."]}}